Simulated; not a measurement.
{"formula": "ScHfPTe", "space_group": "R3m", "property": "electric field gradients and quadrupole couplings", "method": {"name": "r²SCAN", "program": "dft", "known_error": "In our tests on 74 crystals, 83 quadrupole couplings of various elements lay typically 10% from the measured ones, and within 25% four times in five, though small ones can be far off."}, "notes": ["The gradients are for atoms at rest. Vzz is the tensor's principal value of largest size. A coupling is the size of eQVzz/h, for the isotope's tabulated quadrupole moment Q (Stone, IAEA, INDC(NDS)-0833, 2021).", "Spin–orbit coupling is left out, which can move the gradients at and beside Hf and Te. In our tests it moved some heavy elements' by next to nothing, and Bi's in Bi₂Se₃ by over half."], "caution": "Some of these results are doubtful; see the notes after them.", "structure": {"cell": {"a": 3.818, "c": 20.276}, "sites": [["Sc", "3a", 0, 0, 0], ["Hf", "3a", 0, 0, 0.2007], ["P", "3a", 0, 0, 0.5981], ["Te", "3a", 0, 0, 0.7698]], "relaxed_in": "r²SCAN", "starting_structure": "a calculated one from the Alexandria database"}, "values": {"sites": {"Sc": {"Vzz_1e21_V_per_m2": 0.67, "asymmetry": 0.0, "Vzz_axis": "along c", "isotope": "45Sc", "quadrupole_coupling_size_MHz": 3.57, "highest_NQR_line_MHz": 0.765}, "Hf": {"Vzz_1e21_V_per_m2": 0.82, "asymmetry": 0.0, "isotope": "177Hf", "quadrupole_coupling_size_MHz": 66.9, "highest_NQR_line_MHz": 14.3}, "P": {"Vzz_1e21_V_per_m2": 0.18, "asymmetry": 0.0}, "Te": {"Vzz_1e21_V_per_m2": 6.85, "asymmetry": 0.0}}}, "ground_state": {"method": "r²SCAN", "program": "dft", "energy_above_hull_meV_per_atom": 100, "magnetic_order": "none"}, "notes_on_the_results": {"notes": ["At Hf, P and Te, a coarser mesh of k-points may change the gradient by up to a quarter, or by 0.04 × 10²¹ V/m² where it is small.", "The remaining notes are on the crystal's structure and ground state.", "The ground state's bands, in r²SCAN, touch or overlap only slightly, and that functional can close a real gap."]}, "run_times": {"this_property": ["r²SCAN single point with electric field gradients, 2 runs (4 atoms): 23 s (13,500 k-points) and 27 s (5,324 k-points) on 16 vCPUs."]}}